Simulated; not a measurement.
{"step": "SiF* → F* + Si*", "face": "Mo₃Si(110)", "about": "Part of a network of reactions for the thermal atomic layer deposition of Mo3Si on itself. The slab was cut from the crystal at rev-vdW-DF2's lattice (a = 4.891 Å), and is 6.7 Å thick, with its lowest 44% of atoms held and Si outermost. In rev-vdW-DF2 it had the lowest surface energy of 15 endings of 5 low-index faces that aren't polar, each in its smallest cell, at chemical potentials midway between those of the film's equilibria with its two neighbouring solids. In rev-vdW-DF2's tests of this slab with Cl, CO and an adatom, a finer k-mesh than the energies' moved an energy of adsorption by up to 0.008 eV (0.5%), a wider cell (where the site was the same) by 0.005 eV (0.3%), and more held layers by 0.05 eV (3.1%), where the percentages are of those energies' mean size.", "method": "Plane-wave PAW DFT in our DFT code. rev-vdW-DF2 made the structures and vibrations, from starts that learned potentials proposed, and r²SCAN+rVV10, optB88-vdW and RPBE are single points on those structures. optB88-vdW is close kin to rev-vdW-DF2, so their agreement shows little, and RPBE has no dispersion, so it binds large fragments too weakly. A star marks what is adsorbed. Each fragment is alone in its cell on a clean face, where a film that grows is crowded and rough. Energies are electronic, with no zero-point energy unless they say so. The slab is Mo48Si24, with its lowest 32 atoms held, in a cell of 1.35 nm² by 22.5 Å, with a dipole correction. Its k-mesh is 2×2 shifted for structures and 3×3 shifted for energies, which are extrapolated from a Gaussian smearing of 0.2 eV. Each energy had a search for lower electronic states. rev-vdW-DF2's also tested for a magnet, and the other methods have spin only where it found one. Wavenumbers are with the slab held still, so by the reduced mass the stretch of a bond to one of its atoms is too low, by up to about half where that atom is much the lighter. Reactants and products are each at their lowest found, and apart, from runs that aren't among those timed here. Atoms count as bonded within 1.22 times the sum of their covalent radii plus 0.1 Å, and hollows of different stacking aren't told apart.", "search": "The learned potential PET-MAD began 18 scans and 40 guesses with the bonds half made, and refined the lowest, which it also tried at 24 other places. Another learned potential climbed from 32 copies of the lowest tops. DFT tried 2 of the lowest paths, and a lower one may exist. Moves between sites and conformers are taken to be faster than the step. One calculator jumped between all these structures, which is the likely cause of any warning on its trajectory's energy.", "known_errors": ["Against 15 barriers of small molecules on Ru, Rh, Ir and NiAl, derived from measurements (three are those of functionals that match molecular beams, one of them RPBE), the mean absolute error was 0.41 eV (46% of the mean size) in rev-vdW-DF2, 0.50 (55%) in r²SCAN+rVV10, 0.35 (39%) in optB88-vdW and 0.16 (18%) in RPBE. On average rev-vdW-DF2 put the 7 from the gas 0.56 eV (77%) too low, the 5 splittings on the surface 0.29 eV (31%) too low and the 3 recombinations 0.28 eV (22%) too high. In rev-vdW-DF2, 29 differences between them of over 0.2 eV (0.87 on average) were 58% off, and 86% had the right sign. So rev-vdW-DF2 missed our pass mark (0.2 eV and 25%, with differences under 50% off and 85% right in sign). RPBE met it. Trends between faces are barely tested. No measured case had a halogen, a precursor or a large ligand, or was on Mo or a silicide.", "A random 162 steps were searched again on PET-MAD alone, about three times as hard and from another seed. In rev-vdW-DF2 its top was over 0.1 eV lower (about 14% of a typical barrier) in 24, and that much higher in 11. Only 10 of the lower ones were converged saddles that lead to the products, and those were at most 0.5 eV lower.", "As a test of the program alone, VASP made r²SCAN+rVV10 single points on the same structures for 1099 steps of smaller fragments without spin. Its barriers differed from our DFT code's by a mean 0.004 eV (0.6% of their mean size), and by at most 0.03."], "outcome": "The top is a saddle that was converged on DFT's forces, with a negative curvature along its mode. DFT relaxations from its two sides gave the structures before and after it. Those could stop at 0.05 eV/Å, so either may be a shelf and no true minimum.", "top_above_the_reactants_eV": {"rev-vdW-DF2": 0.49, "r²SCAN+rVV10": 0.64, "optB88-vdW": 0.52, "RPBE": 0.61, "range": "0.15 eV, 27% of their mean size (0.15 eV without RPBE)"}, "reaction_energy_eV": {"rev-vdW-DF2": -0.08, "r²SCAN+rVV10": -0.03, "optB88-vdW": -0.04, "RPBE": -0.02, "range": "0.06 eV, of values near zero (0.05 eV without RPBE)", "signs": "too near zero to tell"}, "rates": {"about": "By transition-state theory, at kT/h over the highest in free energy of the top and the two sides, with no tunnelling, diffusion or count of equivalent paths. Where two fragments meet, a constant is per site, and is to be multiplied by both coverages. The adsorbate's atoms vibrate harmonically on a rigid slab, with imaginary modes and those under 50 cm⁻¹ raised to that, which understates the entropy of what is loosely bound.", "°C": [200, 300, 400], "forward": {"rev-vdW-DF2_zero_point_change_to_the_top_eV": -0.03, "rev-vdW-DF2_prefactor_over_the_top_at_300_°C_per_s": "3.4e+12", "log10_rate_constant_per_s": {"rev-vdW-DF2": [7.6, 8.5, 9.1], "r²SCAN+rVV10": [6.1, 7.2, 8.0], "optB88-vdW": [7.3, 8.2, 8.9], "RPBE": [6.4, 7.5, 8.3], "range": [1.5, 1.3, 1.1], "range_without_RPBE": [1.5, 1.3, 1.1]}}, "backward": {"rev-vdW-DF2_zero_point_change_to_the_top_eV": -0.01, "rev-vdW-DF2_prefactor_over_the_top_at_300_°C_per_s": "2.2e+12", "log10_rate_constant_per_s": {"rev-vdW-DF2": [6.4, 7.4, 8.2], "r²SCAN+rVV10": [5.4, 6.7, 7.5], "optB88-vdW": [6.4, 7.5, 8.2], "RPBE": [5.8, 7.0, 7.8], "range": [1.0, 0.8, 0.7], "range_without_RPBE": [1.0, 0.8, 0.7]}}}, "in_rev-vdW-DF2": {"apart": {"SiF*": "Si to 2 Mo and 2 Si", "F*": "F to 1 Si", "Si*": "Si to 3 Mo and 1 Si"}, "along_the_path": {"before": {"eV_against_the_top_on_the_structures_mesh": -0.33, "parting_F1–Si2_Å": 1.63, "bonded": "Si to 3 Mo and 2 Si"}, "top": {"eV_against_the_top_on_the_structures_mesh": 0.0, "parting_F1–Si2_Å": 1.85, "bonded": "F to 1 Si; Si to 3 Mo and 2 Si"}, "after": {"eV_against_the_top_on_the_structures_mesh": -0.55, "parting_F1–Si2_Å": 3.12, "bonded": "F to 1 Si; Si to 3 Mo and 2 Si"}}, "at_the_top": {"bonds_to_the_slab_Å": {"F1–Si(s)": [2.05], "Si2–Si(s)": [2.4, 2.69], "Si2–Mo(s)": [2.53, 2.77, 3.07]}, "own_bonds_Å": {"F1–Si2": 1.85}, "bader_charge_e": -0.48, "bader_charges_e": {"F1": -0.89, "Si2": 0.41}, "work_function_eV": {"clean": 4.7, "with_it": 4.85}, "d_band_centre_of_the_bonded_atoms_when_clean_eV": -0.36, "largest_move_of_a_slab_atom_Å": 0.15, "wavenumbers_cm-1": "149i 132 157 210 298 428", "structure_Å": "F1 0.00 0.00 1.74; Si2 -1.22 1.17 1.00; Si(s) -0.22 -1.13 0.05; Mo(s) -2.22 2.48 -1.59; Mo(s) -0.22 1.05 -1.58; Mo(s) -2.64 -0.24 -0.55; Si(s) -0.21 3.17 0.13"}}, "run_times": ["a search for a fragment's poses with the learned potential PET-MAD (74 atoms): 158 s on 16 vCPUs (AMD EPYC).", "a search for a step's saddles with the learned potential PET-MAD (74 atoms): 910 s on 16 vCPUs (AMD EPYC).", "rev-vdW-DF2 search for a saddle and its ends in our DFT code, with the learned potential PET-MAD choosing the steps (74 atoms): 475 s on 16 vCPUs (AMD EPYC).", "rev-vdW-DF2 relaxation of a slab in our DFT code (72 atoms): 31 s on 16 vCPUs (AMD EPYC).", "rev-vdW-DF2 single point on a slab in our DFT code, with a search for lower electronic states, 3 runs (72 to 74 atoms): 19 to 340 s each on 16 vCPUs (AMD EPYC).", "r²SCAN+rVV10 single point on a slab in our DFT code, with a search for lower electronic states, 2 runs (72 to 74 atoms): 95 to 158 s each on 16 vCPUs (AMD EPYC).", "optB88-vdW single point on a slab in our DFT code, with a search for lower electronic states, 2 runs (72 to 74 atoms): 30 to 75 s each on 16 vCPUs (AMD EPYC).", "RPBE single point on a slab in our DFT code, with a search for lower electronic states, 2 runs (72 to 74 atoms): 39 to 52 s each on 16 vCPUs (AMD EPYC).", "searches for saddles and their ends with a learned potential, and not DFT (74 atoms): 26 s on one shared H100.", "rev-vdW-DF2 force constants of an adsorbate by finite differences in our DFT code (74 atoms): 180 s on 16 vCPUs (AMD EPYC)."]}